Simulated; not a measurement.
{"formula": "Ba2YReO6", "space_group": "Fm-3m", "property": "magnetic ground state among collinear orders", "method": {"name": "r²SCAN", "program": "dft", "known_error": "On oxides and halides that come out as metals without a U in our tests, it told rightly whether a magnet has a net moment or is an antiferromagnet in 25 of 44, and gave moments to 32 of 38 that have no magnetic order. Its competing phases and elements may have used one too. Put on one zero, their energies agreed within 0.13 meV per atom in nine of ten, but about one magnetic run in fifty ended in another state."}, "notes": ["The moments are spins alone, and a site's is that within a sphere whose radius is about 0.4 of its atom's shortest bond. That holds only a third to three quarters of a 4d or 5d ion's spin.", "The values with spin–orbit coupling rest on a further run, with no atom moved and the spins started along c. All the others leave it out.", "The polarisation is averaged over about 0.1 eV.", "Without a U, r²SCAN can turn an insulating oxide or halide with moments into a metal.", "The magnetic orders were compared without spin–orbit coupling, which is strong on Re, and can change which is lowest.", "r²SCAN can give a metal moments that are too large, or that the real one lacks, and can choose the wrong order."], "caution": "Some of these results are doubtful; see the notes after them.", "values": {"magnetic_order": "ferromagnetic", "kind_of_order_is_decided_in_this_method": false, "net_moment_μB_per_formula_unit": 2.0, "magnetisation_T": 0.16, "site_moments_μB": {"Re": 0.92, "O": 0.03}, "spin_polarisation_at_fermi_level_percent": 100, "whole_band_gap_of_the_insulating_spin_eV": 3.08, "with_spin_orbit": {"sizes_of_spin_moments_μB": {"Re": 0.89}, "net_spin_moment_μB_per_formula_unit": 1.94}, "without_it_on_the_same_k_points": {"sizes_of_spin_moments_μB": {"Re": 0.92}, "net_spin_moment_μB_per_formula_unit": 2.0}, "list_of_orders": [{"order": "spins opposed in half of the Re–Re pairs at 5.93 Å", "energy_meV_per_magnetic_atom": -2.9}, {"order": "parallel spins", "energy_meV_per_magnetic_atom": 0}, {"order": "spins opposed in 1/3 of the Re–Re pairs at 5.93 Å", "energy_meV_per_magnetic_atom": 17.0}, {"order": "spins opposed in 2/3 of the Re–Re pairs at 5.93 Å", "energy_meV_per_magnetic_atom": 35}]}, "measured": ["Measured: ordered moment 0.47 μB (powder, for Re, 6 K, elastic neutron scattering)."], "structure": {"cell": {"a": 8.384}, "sites": [["Ba", "8c", 0.25, 0.25, 0.25], ["Y", "4a", 0, 0, 0], ["Re", "4b", 0.5, 0.5, 0.5], ["O", "24e", 0.2655, 0, 0]], "relaxed_in": "r²SCAN", "starting_structure": "a calculated one from the Materials Project"}, "ground_state": {"method": "r²SCAN", "program": "dft", "energy_above_hull_meV_per_atom": 0}, "notes_on_the_results": {"notes": ["By their coarse meshes of k-points, the list's energies can be several meV off.", "The magnetic order is undecided, since the lowest states are too close to rank with confidence. The values are for one of them.", "This is the lowest state found from nine collinear starts. The list's distances and energies, per Re, are from rougher runs with fewer k-points, on the structure relaxed from parallel spins. The differences below zero are too small for those runs to tell, and weren't followed up. The list leaves out the state without moments, which lies at +318.", "The Re ions lie on a symmetry axis and, by a rough count from the net moment, may have their d level partly filled. Uniform strains that split it led to no clearly lower state, but no run started from a Jahn–Teller distortion that alternates from ion to ion. So r²SCAN could have missed a gap that needs such a distortion, or an order of the orbitals or charges.", "It is a half-metal, with its gap in the minority spin."]}}